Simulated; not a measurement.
{"material": "amorphous SiO₂/largely crystalline HfO₂ with an oxide layer of 75% Dy and 25% Ce", "family": "dipole layers between amorphous silica and largely crystalline hafnia", "design": {"dopant": "Ce", "codopant": "Dy", "share": 75}, "added_cations_1e14_per_cm2": {"Ce": 1.81, "Dy": 5.44}, "method": "Learned potentials made this structure. NEP89 quenched the two films, and PET-MAD relaxed them, and then, with every mass set to 25 u, melted the middle of the stack at 5000 K, held it at 3200 K for 4.5 ps, cooled it to 1400 K in 9 ps and then to 100 K, and relaxed it. r²SCAN in our DFT code at 500 eV (PAW, Γ point, dipole correction) then relaxed it for up to 12 steps, towards 0.12 eV/Å. Atoms tagged 0 stayed where the potentials put them, and those tagged 2 moved as one body. The undoped stacks' and crystalline oxides' values were calculated beforehand in our DFT code, with the same PAW files. A threshold shift is the vacuum step of a blank, which is the same stack with a layer of HfO₂, less this stack's. The learned potential is poor for open 4f shells, so it melted Y in place of Dy, and only the DFT relaxation tells the two apart. There Dy is trivalent, with its 4f electrons held in the core, so their levels are left out of the gap.", "check_against_measurements": "This method missed its check: for six elements, differences between mean shifts were 0.32 V off, where 0.25 was allowed and predicting no change gives 0.44. That supports a large change's direction, and not its size. The other quantities are unchecked. No measured shift was compared for Ce. Measured with Dy alone, in other stacks: about −0.25 V from a 1 nm cap, of which an unknown share reached the interface (Van Elshocht et al., Journal of Vacuum Science and Technology B 27, 209, 2009).", "limits": "There is no silicon channel, gate metal or fixed charge, and the layer was put at the interface by hand. The potentials have no explicit long-range electrostatics. PET-MAD's energies favour large dipoles more than r²SCAN's do, so it probably exaggerates differences between layers. The slab's free faces can set its gap. The melt's height is fixed by an assumed volume for each oxide, which the added thickness mostly repeats.", "note": "This is one small glass. Its step scatters from glass to glass by 0.6 to 1.2 V, depending on the layer, so only the mean of many is a prediction. A state's shares are as our DFT code divides it among the atoms, and another division would give other shares.", "caution": "Some of these results are doubtful; see the notes after them.", "zero_of_the_shifts": "The blank only adds HfO₂ to HfO₂, which should shift nothing, yet its vacuum step lies 0.26 ± 0.05 V from that of the stack with no layer, for an unknown cause. So the zero of these shifts is unsure by about that much, and those from the blank were mostly more negative than the measured ones.", "threshold_shift_of_all_cells_V": {"mean": -0.515, "standard_error": 0.065, "cells": 123, "mean_from_the_stack_with_no_layer": -0.246}, "r2SCAN": {"vacuum_step_hafnia_less_silica_eV": -1.254, "slab_gap_eV": 1.864, "highest_filled_state_shares": {"Si": 0.03, "O": 0.95, "Hf": 0.01, "Ce": 0.0, "Dy": 0.01}, "lowest_empty_state_shares": {"Si": 0.0, "O": 0.03, "Hf": 0.0, "Ce": 0.97, "Dy": 0.0}, "threshold_shift_V": -0.138, "largest_force_left_eV_per_angstrom": 0.609, "dopants": {"Ce": {"effective_coordination_number": 5.76, "oxygen_bond_angstrom": 2.263, "share_of_its_oxygens_on_Si": 0.15, "share_of_its_oxygens_on_Hf": 1.0}, "Dy": {"effective_coordination_number": 5.96, "oxygen_bond_angstrom": 2.322, "share_of_its_oxygens_on_Si": 0.31, "share_of_its_oxygens_on_Hf": 0.79}}, "Si_O_Si_bridges": 42, "oxygens_on_one_Si": 12, "O_O_bonds": 0}, "structure_from_the_learned_potentials": {"cell_angstrom": [10.5, 10.5, 29.0], "elements": "Si O O O O O O O O O Si Si O Si O O O O O Si O O Si Si Si O O Si O O O O O Si Si Si Si O O O Si O Si O O Si O Si O O O O O O O Si Si O O Si O Si Si O O Si O O O O O Si Hf Hf O Hf Hf O O O Hf O Hf O O O O O O O O O O O Hf Hf O O O O O O O O O O O Hf O O O Hf O Hf Hf O Hf O O Hf O Hf Hf O O Hf O O Hf O O Hf Hf O Hf O O O Hf O Hf O O Hf O O O O O O Ce Dy O Dy Dy Dy O O O Ce Dy O O Dy O", "tags": "010010000000111110100001100110100011110101010110101010110010011000011110111212122212222222211122112221121221121212111212122211122111212111121221111111111111111111111", "positions_angstrom": [[1.001, 0.464, 6.272], [0.355, 9.631, 10.391], [0.733, 9.462, 5.646], [10.414, 1.648, 5.931], [4.059, 10.333, 12.94], [9.079, 9.995, 8.61], [3.467, 5.588, 7.485], [7.79, 6.24, 5.284], [2.524, 7.428, 5.659], [0.857, 7.606, 7.597], [3.625, 1.691, 6.736], [9.263, 5.832, 5.867], [8.172, 0.839, 12.345], [4.267, 9.307, 11.722], [6.028, 1.84, 12.63], [7.812, 3.715, 12.293], [7.062, 6.355, 11.733], [1.061, 4.887, 7.834], [1.146, 8.993, 13.035], [0.24, 6.236, 8.227], [2.949, 3.075, 7.223], [9.174, 3.035, 7.964], [0.988, 7.881, 5.995], [8.062, 5.089, 11.44], [3.632, 2.995, 10.684], [4.939, 6.402, 5.336], [7.831, 2.153, 5.906], [0.775, 2.254, 11.144], [0.322, 6.24, 9.848], [4.55, 7.909, 7.416], [4.788, 2.074, 9.984], [6.599, 3.22, 7.964], [0.977, 0.293, 7.878], [2.572, 4.368, 8.097], [7.412, 2.159, 11.807], [0.017, 0.103, 9.185], [0.427, 5.523, 11.311], [7.656, 8.835, 10.456], [10.41, 6.859, 5.274], [0.202, 4.95, 15.905], [3.802, 6.824, 6.451], [7.638, 2.3, 10.181], [9.294, 2.764, 6.34], [8.053, 4.762, 9.827], [5.089, 1.95, 6.068], [6.573, 7.711, 11.012], [2.999, 4.077, 9.628], [7.906, 3.385, 8.941], [2.4, 1.964, 11.091], [3.947, 0.714, 7.969], [5.754, 8.617, 12.122], [9.305, 6.053, 7.491], [0.004, 1.638, 9.86], [6.349, 5.993, 7.446], [0.617, 3.89, 11.225], [7.486, 0.822, 17.891], [7.565, 9.588, 8.94], [6.233, 4.165, 5.509], [3.242, 8.075, 11.756], [6.339, 5.727, 5.84], [6.504, 0.295, 8.714], [4.952, 0.644, 9.227], [2.115, 7.7, 12.898], [2.498, 0.951, 5.824], [7.126, 8.416, 7.921], [6.422, 2.822, 6.377], [9.533, 4.225, 5.615], [9.455, 5.708, 11.966], [5.666, 7.258, 9.755], [4.15, 3.693, 12.011], [4.481, 9.968, 10.258], [5.906, 7.376, 8.151], [3.577, 5.54, 18.229], [8.998, 3.285, 19.582], [1.764, 4.472, 18.02], [8.827, 7.138, 23.297], [4.193, 0.794, 16.983], [1.823, 8.392, 21.712], [3.454, 9.61, 20.023], [1.826, 0.417, 21.907], [3.576, 9.804, 22.196], [5.325, 8.392, 21.714], [1.847, 3.682, 16.037], [0.079, 5.988, 23.72], [3.576, 3.181, 23.667], [8.826, 5.665, 21.911], [0.076, 8.428, 23.669], [5.324, 3.142, 21.711], [7.072, 3.18, 23.667], [7.075, 8.43, 23.672], [3.577, 0.741, 23.721], [10.401, 7.72, 16.011], [3.681, 4.247, 19.962], [2.321, 1.938, 17.111], [3.576, 4.553, 22.196], [0.076, 9.803, 22.199], [1.254, 10.314, 15.346], [1.433, 6.321, 12.299], [0.076, 3.18, 23.665], [7.075, 0.741, 23.726], [1.826, 3.143, 21.711], [7.08, 9.62, 20.1], [8.488, 9.086, 14.001], [3.576, 5.99, 23.723], [1.956, 7.055, 17.549], [8.825, 8.392, 21.714], [5.328, 0.417, 21.907], [7.067, 5.79, 18.327], [0.098, 2.456, 15.674], [5.325, 5.667, 21.908], [3.472, 7.086, 19.55], [7.075, 9.803, 22.201], [3.446, 5.075, 16.179], [1.827, 7.137, 23.294], [5.454, 3.065, 19.587], [5.673, 4.415, 14.528], [8.242, 7.804, 15.598], [8.825, 0.416, 21.912], [5.03, 1.295, 15.202], [5.326, 1.888, 23.294], [5.478, 4.384, 18.086], [8.826, 1.888, 23.296], [5.325, 7.138, 23.297], [7.074, 5.991, 23.721], [0.094, 4.247, 20.144], [1.922, 8.537, 16.071], [10.361, 1.972, 18.837], [0.076, 0.74, 23.721], [1.827, 1.89, 23.294], [5.353, 6.797, 17.584], [0.026, 9.554, 20.146], [1.708, 8.385, 19.507], [7.074, 4.554, 22.196], [4.21, 1.757, 18.848], [0.077, 4.554, 22.195], [10.496, 7.158, 19.335], [7.183, 4.389, 20.023], [7.679, 5.902, 15.633], [8.796, 8.554, 19.532], [1.828, 5.668, 21.904], [0.014, 6.277, 17.475], [3.572, 8.431, 23.666], [8.825, 3.142, 21.712], [4.747, 2.939, 13.811], [8.134, 1.748, 16.681], [6.326, 8.353, 15.224], [2.798, 7.506, 14.394], [0.359, 1.396, 12.466], [8.823, 4.597, 17.914], [2.767, 2.755, 14.394], [5.235, 8.544, 19.387], [5.169, 6.325, 15.355], [1.261, 9.547, 17.865], [1.897, 2.829, 19.447], [8.809, 3.772, 15.806], [2.099, 0.742, 13.603], [3.644, 9.443, 16.691], [8.636, 10.133, 18.046], [7.076, 7.121, 19.738], [0.106, 0.751, 17.026], [6.427, 10.206, 13.903], [7.284, 1.91, 19.138], [8.499, 7.348, 17.678], [9.745, 9.811, 12.244], [6.043, 0.125, 17.614]]}, "structure_after_r2SCAN": {"cell_angstrom": [10.5, 10.5, 29.0], "elements": "Si O O O O O O O O O Si Si O Si O O O O O Si O O Si Si Si O O Si O O O O O Si Si Si Si O O O Si O Si O O Si O Si O O O O O O O Si Si O O Si O Si Si O O Si O O O O O Si Hf Hf O Hf Hf O O O Hf O Hf O O O O O O O O O O O Hf Hf O O O O O O O O O O O Hf O O O Hf O Hf Hf O Hf O O Hf O Hf Hf O O Hf O O Hf O O Hf Hf O Hf O O O Hf O Hf O O Hf O O O O O O Ce Dy O Dy Dy Dy O O O Ce Dy O O Dy O", "tags": "010010000000111110100001100110100011110101010110101010110010011000011110111212122212222222211122112221121221121212111212122211122111212111121221111111111111111111111", "positions_angstrom": [[1.001, 0.464, 6.272], [0.326, 9.626, 10.448], [0.733, 9.462, 5.646], [10.414, 1.648, 5.931], [4.118, 10.434, 12.704], [9.079, 9.995, 8.61], [3.467, 5.588, 7.485], [7.79, 6.24, 5.284], [2.524, 7.428, 5.659], [0.857, 7.606, 7.597], [3.625, 1.691, 6.736], [9.263, 5.832, 5.867], [8.099, 0.997, 12.369], [4.233, 9.305, 11.59], [5.973, 2.161, 12.679], [7.912, 3.832, 12.332], [7.164, 6.402, 11.723], [1.061, 4.887, 7.834], [0.882, 8.354, 13.073], [0.24, 6.236, 8.227], [2.949, 3.075, 7.223], [9.174, 3.035, 7.964], [0.988, 7.881, 5.995], [8.171, 5.169, 11.394], [3.689, 3.054, 10.598], [4.939, 6.402, 5.336], [7.831, 2.153, 5.906], [0.847, 2.225, 11.047], [0.31, 6.276, 9.824], [4.55, 7.909, 7.416], [4.839, 2.094, 9.95], [6.599, 3.22, 7.964], [0.977, 0.293, 7.878], [2.572, 4.368, 8.097], [7.37, 2.314, 11.824], [0.028, 0.058, 9.198], [0.489, 5.43, 11.195], [7.546, 8.887, 10.459], [10.41, 6.859, 5.274], [-0.169, 5.191, 15.1], [3.802, 6.824, 6.451], [7.598, 2.376, 10.21], [9.294, 2.764, 6.34], [8.109, 4.782, 9.805], [5.089, 1.95, 6.068], [6.54, 7.702, 10.984], [3.005, 4.134, 9.602], [7.906, 3.385, 8.941], [2.48, 2.014, 10.982], [3.947, 0.714, 7.969], [5.564, 8.41, 12.083], [9.305, 6.053, 7.491], [0.03, 1.602, 9.804], [6.349, 5.993, 7.446], [0.549, 3.825, 11.04], [6.932, 0.747, 17.033], [7.565, 9.588, 8.94], [6.233, 4.165, 5.509], [3.013, 8.255, 11.442], [6.339, 5.727, 5.84], [6.504, 0.295, 8.714], [4.976, 0.659, 9.196], [2.155, 7.482, 12.592], [2.498, 0.951, 5.824], [7.126, 8.416, 7.921], [6.422, 2.822, 6.377], [9.533, 4.225, 5.615], [9.581, 5.723, 11.944], [5.676, 7.158, 9.735], [4.234, 3.914, 11.815], [4.556, 9.923, 10.141], [5.906, 7.376, 8.151], [3.267, 5.673, 17.412], [8.648, 3.33, 18.788], [1.372, 4.66, 17.235], [8.519, 7.314, 22.493], [3.584, 0.858, 16.534], [1.516, 8.568, 20.909], [3.192, 9.801, 19.154], [1.519, 0.593, 21.103], [3.268, 9.98, 21.392], [5.018, 8.568, 20.911], [1.385, 3.859, 15.273], [-0.229, 6.164, 22.916], [3.268, 3.357, 22.864], [8.518, 5.841, 21.107], [-0.232, 8.604, 22.865], [5.017, 3.317, 20.907], [6.764, 3.356, 22.863], [6.768, 8.606, 22.868], [3.27, 0.917, 22.917], [10.034, 7.886, 15.562], [3.358, 4.446, 19.166], [1.832, 2.018, 16.268], [3.268, 4.729, 21.392], [-0.232, 9.978, 21.395], [0.501, 10.39, 14.478], [1.724, 6.012, 12.039], [-0.231, 3.355, 22.862], [6.767, 0.916, 22.922], [1.519, 3.318, 20.907], [6.858, 9.755, 19.31], [8.288, 9.317, 13.804], [3.269, 6.166, 22.92], [1.736, 7.159, 16.684], [8.517, 8.568, 20.911], [5.02, 0.592, 21.103], [6.754, 5.846, 17.556], [-0.485, 2.659, 15.159], [5.017, 5.843, 21.104], [3.137, 7.237, 18.762], [6.768, 9.979, 21.397], [3.252, 5.002, 15.417], [1.52, 7.313, 22.491], [5.086, 3.197, 18.81], [5.889, 4.55, 14.327], [7.931, 8.219, 15.421], [8.517, 0.592, 21.108], [4.352, 1.651, 14.909], [5.019, 2.064, 22.491], [5.153, 4.457, 17.308], [8.518, 2.064, 22.492], [5.018, 7.314, 22.493], [6.767, 6.167, 22.917], [-0.276, 4.382, 19.308], [1.452, 8.576, 15.191], [10.002, 2.01, 18.13], [-0.231, 0.916, 22.918], [1.519, 2.065, 22.49], [4.988, 6.904, 16.89], [-0.306, 9.744, 19.307], [1.471, 8.554, 18.699], [6.767, 4.729, 21.392], [3.641, 1.97, 18.266], [-0.231, 4.729, 21.392], [10.41, 7.272, 18.691], [6.84, 4.454, 19.237], [7.307, 6.298, 15.353], [8.555, 8.637, 18.86], [1.521, 5.843, 21.1], [-0.213, 6.306, 16.857], [3.264, 8.607, 22.862], [8.517, 3.318, 20.908], [4.541, 3.347, 13.694], [7.326, 1.473, 15.607], [6.044, 8.706, 14.97], [2.986, 7.426, 13.989], [0.502, 1.414, 12.39], [8.428, 4.555, 17.125], [2.412, 3.097, 13.744], [4.974, 8.602, 18.637], [5.074, 6.662, 14.721], [1.07, 9.73, 17.057], [1.506, 3.013, 18.692], [8.247, 4.084, 14.941], [2.335, 0.915, 13.626], [2.957, 9.904, 15.361], [8.094, 9.983, 17.031], [6.619, 7.189, 19.005], [-0.325, 0.836, 16.259], [6.398, 10.616, 13.797], [6.93, 1.96, 18.183], [8.371, 7.262, 17.321], [9.873, 10.034, 12.418], [5.445, 0.092, 17.059]]}, "notes_on_the_results": {"known_limit": "Where our DFT code holds a lanthanide's 4f shell in the core, it uses pslibrary's PAW files with an added f projector. That projector was set by agreement with VASP, so a repeat in VASP isn't wholly independent. "}, "run_times": ["melt and quench of 2 cells with the learned potential PET-MAD, 64 runs (165 atoms): 2,135 to 6,013 s each on 4 vCPUs (AMD EPYC, Intel Xeon).", "r²SCAN relaxation in our DFT code, 128 runs (165 atoms): 300 to 4,334 s each on 16 vCPUs (AMD EPYC, Intel Xeon).", "HSE06 single point in our DFT code, 4 runs (165 atoms): 596 to 1,143 s each on 16 vCPUs (AMD EPYC, Intel Xeon)."]}